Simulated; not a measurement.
{"formula": "CsGaF4", "space_group": "P4/mmm", "property": "orbital make-up of the electronic states", "method": {"name": "r²SCAN, with Löwdin's projections of the states", "program": "our DFT code", "known_error": "In our tests on 61 crystals, our DFT code and VASP agreed within 0.05 eV on a centre and 1 point on a share nine times in ten, but another choice of orbitals often changes a share by 10 to 60% of itself, and typically moves a centre by 0.1 eV, or by 0.3 for an early metal's d and 0.7 for a metal's p."}, "notes": ["Our DFT code projects the states on free atoms' orbitals, made orthogonal by Löwdin's method, and our own script averages over energy, so counts and shares are approximate.", "A shell's centre is the mean energy of the middle 80% of its filled states, over all its element's atoms, and its marks are the means around their 10% and 90% points. Its count includes its share of the bonds, so a formally empty shell has one too.", "What a shell has below the lowest energy that is counted, as in the 2s bands of N, O and F, is left out, so its count can be short.", "Energies are from the valence-band top, and states are counted down to −12 eV, or −17 for Cs 5p and Ga 4s. A shell may have gaps between its marks, so its centre is a mean and needn't be a level. Weight in a distant band can pull a mark far out, and the centre too.", "The shares of the highest filled and the lowest empty state are means over any states that are degenerate with them. Those within 0.3 eV can differ, since a flatter band nearby can outweigh that state.", "The empty d shell of Cs isn't projected on, so the other atoms' shares take in part of that weight.", "These states are calculated without spin–orbit coupling, which would split Cs 5p.", "The remaining notes are on the crystal's structure and ground state.", "The gap of a halide in r²SCAN is typically 25 to 35% too narrow, by our tests."], "caution": "Some of these results are doubtful; see the notes after them.", "values": {"filled_shells": {"Cs 5p": {"electrons_per_atom": 5.9, "centre_eV": -4.22, "lower_mark_eV": -4.8, "upper_mark_eV": -2.8}, "Ga 4s": {"electrons_per_atom": 0.4, "centre_eV": -5.1, "lower_mark_eV": -6.1, "upper_mark_eV": -2.8}, "Ga 4p": {"electrons_per_atom": 0.6, "centre_eV": -3.09, "lower_mark_eV": -4.7, "upper_mark_eV": -1.5}, "F 2p": {"electrons_per_atom": 5.7, "centre_eV": -1.37, "lower_mark_eV": -3.9, "upper_mark_eV": -0.4}}, "shares_within_0.3_eV_of_the_valence_band_top_percent": {"F 2p": 97, "the rest": 3}, "shares_within_0.3_eV_of_the_conduction_band_bottom_percent": {"Ga 4s": 42, "F 2p": 11, "Ga 4p": 1, "the rest": 46}, "shares_of_the_highest_filled_state_percent": {"F 2p": 95, "the rest": 5}, "shares_of_the_lowest_empty_state_percent": {"Ga 4s": 41, "F 2p": 9, "the rest": 50}}, "structure": {"cell": {"a": 3.88, "c": 6.453}, "sites": [["Cs", "1a", 0, 0, 0], ["Ga", "1d", 0.5, 0.5, 0.5], ["F", "2e", 0, 0.5, 0.5], ["F", "2h", 0.5, 0.5, 0.217]], "relaxed_in": "r²SCAN", "starting_structure": "a calculated one, made by putting other elements into a structure from the Materials Project or the Crystallography Open Database and relaxing it with the learned potential PET-OMat"}, "ground_state": {"method": "r²SCAN", "program": "our DFT code", "energy_above_hull_meV_per_atom": 0, "magnetic_order": "none"}, "notes_on_the_results": {"notes": ["The highest energy at which Cs 5p holds most of the states is −3.46 eV, with no empty range between that and the next filled states.", "The rest of the states lies in shells that aren't named, such as most elements' outer s, or in no orbital, as between the atoms. At the conduction-band bottom it is so large that the named shells are a poor description. Most metals' empty p shells aren't projected on, so their neighbours' counts and shares take in part of that weight."]}, "run_times": {"this_property": ["Our DFT code, r²SCAN single point with density of states (6 atoms, 196 k-points, 1,764-point k-mesh for the density of states): 19 s on 4 vCPUs (Intel Xeon)."]}}